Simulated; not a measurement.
{"formula": "Ca6ON2F3", "space_group": "C2/m", "property": "lattice thermal conductivity", "of": {"temperature_K": 300}, "method": {"name": "harmonic phonons by finite displacements in r²SCAN", "program": "Our DFT code for the forces and phonopy 4.13 for the interpolation, with our own scripts for the force constants and sums", "known_error": "In our tests of r²SCAN, 11 of 136 crystals with a measured structure had an imaginary mode, and in 7 crystals whose lowest mode was at 20i to 73i cm⁻¹, VASP's lay within 9 cm⁻¹ of it."}, "notes": ["The remaining notes are on the crystal's structure and ground state.", "r²SCAN can choose the wrong magnetic order, or give one to a crystal that really has none."], "caution": "Some of these results are doubtful; see the notes after them.", "values": {"conductivity_W_per_m_K": null}, "structure": {"cell": {"a": 5.962, "b": 10.833, "c": 6.037, "beta": 105.02}, "sites": [["Ca", "4i", 0.2825, 0, 0.7852], ["Ca", "8j", 0.2236, 0.1674, 0.2253], ["O", "2a", 0, 0, 0], ["N", "4g", 0, 0.334, 0], ["F", "2d", 0, 0.5, 0.5], ["F", "4h", 0, 0.2244, 0.5]], "relaxed_in": "r²SCAN", "starting_structure": "a calculated one from the Alexandria database"}, "ground_state": {"method": "r²SCAN", "program": "our DFT code", "energy_above_hull_meV_per_atom": 79, "magnetic_order": "ferromagnetic", "kind_of_order_is_decided_in_this_method": false}, "notes_on_the_results": {"notes": ["No conductivity was calculated, since the Boltzmann equation needs every phonon to be real.", "With so small a gap the electrons are smeared by 0.15 eV, as a metal's are, which can put some of them across it.", "There are imaginary modes at 4 of the 6 wavevectors that were calculated. The lowest calculated mode is 107i cm⁻¹ at Γ. It has 82% of its kinetic energy on F. F moves furthest. So the crystal would distort at 0 K, unless zero-point motion prevents it. Heat can make such a structure stable, which harmonic phonons can't show.", "The remaining notes are on the crystal's structure and ground state.", "The magnetic order is undecided, since a rougher run with opposed spins, which are slight within the atomic spheres, ended near or below parallel spins and wasn't followed up.", "In r²SCAN, a gap as narrow as this crystal's is often half the real one, or less."]}, "run_times": {"this_property": ["Our DFT code, r²SCAN single point, 100 runs (spin-polarised): from 16 s (12 atoms, 320 k-points) to 3.0 min (24 atoms, 160 k-points) on 16 vCPUs, summing to 2.0 h.", "phonopy, phonon spectrum and thermal properties from given force constants (12 atoms): 3 s on 4 vCPUs (AMD EPYC).", "phonopy, phonon density of states from given force constants (12 atoms): 2 s on 4 vCPUs (AMD EPYC).", "Together these used 31 vCPU-hours."]}}